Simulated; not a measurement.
{"formula": "Cu2TiSe3", "space_group": "C2/m", "property": "lattice thermal conductivity", "of": {"temperature_K": 600}, "method": {"name": "the phonons' Boltzmann equation with three-phonon, four-phonon and isotope scattering, and wave-like tunnelling between branches, on forces from r²SCAN", "program": "The DFT code, phono3py 4.13 and FourPhonon 1.3, with our own scripts for the force constants", "known_error": "In our tests near 300 K, some in PBEsol, crystals that were too anharmonic for this method or had imaginary modes came out at 0.3 to 4 times the measured value."}, "notes": ["The crystal is taken as perfectly ordered, and any mixing of its elements on one kind of site, as in a solid solution, would usually lower the conductivity, and greatly if their masses differ widely.", "An element's sites are numbered in the order in which the structure lists them.", "Wavevectors q are in the reciprocal axes of the conventional cell.", "The remaining notes are on the crystal's structure and ground state.", "r²SCAN puts Cu's and Ag's filled d levels too high, so such a compound's gap is typically 0.6 to 1.1 eV too narrow, and can close."], "caution": "Some of these results are doubtful; see the notes after them.", "structure": {"cell": {"a": 18.724, "b": 3.758, "c": 6.691, "beta": 95.09}, "sites": [["Cu", "4i", 0.0418, 0, 0.1635], ["Cu", "4i", 0.2898, 0, 0.5626], ["Ti", "4i", 0.3532, 0, 0.9427], ["Se", "4i", 0.0901, 0, 0.8431], ["Se", "4i", 0.2448, 0, 0.2107], ["Se", "4i", 0.4172, 0, 0.6409]], "relaxed_in": "r²SCAN", "starting_structure": "a calculated one, made by putting other elements into a structure from the Materials Project or the Crystallography Open Database and relaxing it with the learned potential PET-OMat"}, "values": {"conductivity_W_per_m_K": null}, "ground_state": {"method": "r²SCAN", "program": "dft", "energy_above_hull_meV_per_atom": 0, "magnetic_order": "none"}, "notes_on_the_results": {"notes": ["The conductivity isn't settled, since at 600 K the calculated widths of its phonons are on average 8.2% of their frequencies, and we trust this perturbation theory only up to 8%. The fitted force constants give no imaginary phonon.", "The solution itself came to 1.16 W/(m K), as a mean over directions. That and the figures below may be far off, and count as no values. In our tests, crystals that were too anharmonic mostly came out at 0.4 to 0.9 times their measured conductivities, but CuI at 4 times. The force constants were fitted to the forces in 118 randomly displaced supercells, with Born charges found by perturbation theory with r²SCAN.", "By direction, the solution came to 1.09 W/(m K) along a, 1.43 along b and 0.92 along c, and its principal values are 0.77, 1.28 and 1.43. The lowest lies 32° from c.", "The heat capacity is 2.09 MJ/(m³ K). In displacements as large as classical thermal motion's, the cubic forces are 30% of the harmonic ones. The strongest bonds set that figure, which says little of a loosely held atom. Over all the modes, most of which carry little heat, the phonons' widths are on average 8.2% of their frequencies. Four-phonon collisions make 15% of the scattering of those that carry the heat.", "Half of the heat is carried by phonons below 31 cm⁻¹, and nine tenths below 90, in a spectrum that reaches 328 and whose widest gap runs from 278 to 297. Half is carried by free paths of over 23 nm, in modes that hold 0.34% of the heat capacity. Half is carried by phonons that are faster than 2.1 km/s, and half by those that live longer than 9.2 ps. These medians follow whichever modes still carry the heat, so more scattering can raise them.", "By frequency, in steps of 20 cm⁻¹ from zero, the shares of the heat are 18, 47, 14, 9, 3, 2 and 2%, with 4% above 140. By branch, counted from the lowest at each wavevector, the first 6 carry 25, 28, 25, 3, 2 and 4%, and the other 30 together 12%.", "These are the 8 modes with the largest shares of the heat on this mesh of 810 wavevectors, each with its number of equivalent wavevectors, its frequency, speed and lifetime, and their joint share: branch 3 at q = (1/3, 0, 0), ×2, 27 cm⁻¹, 4.5 km/s, 24 ps, 4.4%; branch 3 at q = (0, 0, 1/9), ×2, 22 cm⁻¹, 3.9 km/s, 30 ps, 3.6%; branch 3 at q = (0, 1/15, 0), ×2, 26 cm⁻¹, 4.2 km/s, 20 ps, 3.0%; branch 2 at q = (1/3, 1/15, 0), ×4, 21 cm⁻¹, 2.4 km/s, 30 ps, 2.5%; branch 3 at q = (1/3, 1/15, 0), ×4, 35 cm⁻¹, 3.9 km/s, 11 ps, 2.4%; branch 1 at q = (0, 1/15, 0), ×2, 12 cm⁻¹, 2.1 km/s, 61 ps, 2.3%; branch 1 at q = (1/3, 0, 0), ×2, 12 cm⁻¹, 1.9 km/s, 74 ps, 2.3%; branch 3 at q = (0, 1/15, 1/9), ×4, 32 cm⁻¹, 3.9 km/s, 9.1 ps, 2.0%. The modes nearest Γ also stand for the longer waves that the mesh misses, so their shares, and those of the lowest frequencies, depend on the mesh. The four-phonon rates are sampled at random, so the lifetime and share of a mode that is scattered mostly that way can be far off.", "It would be 16% higher without four-phonon scattering, the same with one isotope of each element, and 1% lower by relaxation times, which treat every collision as resisting the flow. Tunnelling between modes gives 18% of it, or 0.20 W/(m K), which is left out of the shares of the heat above. Our own correction for the longest sound waves, which phono3py's mesh samples poorly, gives 14% of the conductivity. In grains of 100 nm, whose walls scatter every phonon, it is 0.90 W/(m K), or 78% as much. That includes 0.21 W/(m K) of tunnelling, which was calculated again with the walls' scattering added to the modes' widths. Of the heat in those grains, tunnelling aside, half is carried below 38 cm⁻¹ and nine tenths below 107, and the lowest three branches carry 71%. With tunnelling, the conductivity within such a grain is 0.80 W/(m K) along a, 1.18 along b and 0.70 along c. Tunnelling isn't calculated again for the mean values without four-phonon scattering and with one isotope of each element, but is held at 0.20 W/(m K).", "By the fitted force constants, the lowest optical mode at Γ is 49 cm⁻¹, moving the atoms mostly along b, with 52% of its kinetic energy on Se (36% on Se3 and 15% on Se1), 36% on Cu (36% on Cu1) and 12% on Ti; and the lowest mode of the waves that double the cell, at the zone-boundary point q = (1, 0, 0), is 27 cm⁻¹, moving the atoms mostly along b, with 54% of its kinetic energy on Se (25% on Se2 and 15% on Se3) and 38% on Cu (26% on Cu2 and 12% on Cu1). Under 40 cm⁻¹ the fit can be off by tens of cm⁻¹, and can hide a weak instability. A mode can be low because its atoms are heavy, so these shares needn't show which atom is held most loosely.", "At 600 K its phonons are strongly damped. Heat then also shifts their frequencies, which is left out, and can change the value by a third or more.", "A separate calculation of its harmonic spectrum, by frozen waves, found no imaginary mode at its own wavevectors."]}, "run_times": {"this_property": ["Drawing of randomly displaced supercells: 2 s on 4 vCPUs (Intel Xeon).", "r²SCAN single point, 87 runs: from 63 s (36 atoms, 36 k-points) to 6.8 min (60 atoms, 24 k-points) on 4 vCPUs, summing to 4.0 h.", "r²SCAN single point, 20 runs: from 21 s (36 atoms, 42 k-points) to 70 s (60 atoms, 28 k-points) on 16 vCPUs, summing to 12 min.", "r²SCAN single point, 15 runs: from 4 s (48 atoms, 24 k-points) to 5 s (60 atoms, 24 k-points) on one H100 GPU, summing to 61 s.", "r²SCAN DFPT permittivity and Born charges with their ground state (12 atoms, 160 k-points, 270-point k-mesh for the density and further k-points of its own for the field's response): 9 s on one H100 GPU.", "phono3py and FourPhonon, phonon Boltzmann transport with three-phonon scattering and randomly sampled four-phonon processes, after a fit of force constants to given forces (12 atoms, 810 three-phonon q-points): 7.2 min on 16 vCPUs (Intel Xeon).", "Together these used 21 vCPU-hours and 70 s of an H100."]}}